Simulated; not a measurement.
{"material": "amorphous SiO₂/largely crystalline HfO₂ with an oxide layer of 75% Mg and 25% Ca", "family": "dipole layers between amorphous silica and largely crystalline hafnia", "design": {"dopant": "Mg", "codopant": "Ca", "share": 25}, "added_cations_1e14_per_cm2": {"Ca": 1.81, "Mg": 5.44}, "method": "Learned potentials made this structure. NEP89 quenched the two films, and PET-MAD relaxed them, and then, with every mass set to 25 u, melted the middle of the stack at 5000 K, held it at 3200 K for 4.5 ps, cooled it to 1400 K in 9 ps and then to 100 K, and relaxed it. r²SCAN at 500 eV (PAW, Γ point, dipole correction) then relaxed it for up to 12 steps, towards 0.12 eV/Å. Atoms tagged 0 stayed where the potentials put them, and those tagged 2 moved as one body. The undoped stacks' and crystalline oxides' values were calculated beforehand in the DFT code, with the same PAW files. A threshold shift is the vacuum step of a blank, which is the same stack with a layer of HfO₂, less this stack's.", "check_against_measurements": "This method missed its check: for six elements, differences between mean shifts were 0.32 V off, where 0.25 was allowed and predicting no change gives 0.44. That supports a large change's direction, and not its size. The other quantities are unchecked. No measured shift was compared for Ca.", "limits": "There is no silicon channel, gate metal or fixed charge, and the layer was put at the interface by hand. The potentials have no explicit long-range electrostatics. PET-MAD's energies favour large dipoles more than r²SCAN's do, so it probably exaggerates differences between layers. The slab's free faces can set its gap. The melt's height is fixed by an assumed volume for each oxide, which the added thickness mostly repeats.", "note": "This is one small glass. Its step scatters from glass to glass by 0.6 to 1.2 V, depending on the layer, so only the mean of many is a prediction. A state's shares are as the DFT code divides it among the atoms, and another division would give other shares.", "zero_of_the_shifts": "The blank only adds HfO₂ to HfO₂, which should shift nothing, yet its vacuum step lies 0.26 ± 0.05 V from that of the stack with no layer, for an unknown cause. So the zero of these shifts is unsure by about that much, and those from the blank were mostly more negative than the measured ones.", "threshold_shift_of_all_cells_V": {"mean": -0.391, "standard_error": 0.074, "cells": 128, "mean_from_the_stack_with_no_layer": -0.126}, "r2SCAN": {"vacuum_step_hafnia_less_silica_eV": -0.898, "slab_gap_eV": 4.342, "highest_filled_state_shares": {"O": 0.94, "Si": 0.04, "Hf": 0.0, "Mg": 0.01, "Ca": 0.0}, "lowest_empty_state_shares": {"O": 0.39, "Si": 0.0, "Hf": 0.61, "Mg": 0.0, "Ca": 0.0}, "threshold_shift_V": -0.368, "largest_force_left_eV_per_angstrom": 0.086, "dopants": {"Ca": {"effective_coordination_number": 4.92, "oxygen_bond_angstrom": 2.331, "share_of_its_oxygens_on_Si": 0.55, "share_of_its_oxygens_on_Hf": 0.64}, "Mg": {"effective_coordination_number": 3.82, "oxygen_bond_angstrom": 1.979, "share_of_its_oxygens_on_Si": 0.88, "share_of_its_oxygens_on_Hf": 0.18}}, "Si_O_Si_bridges": 38, "oxygens_on_one_Si": 20, "O_O_bonds": 0}, "structure_from_the_learned_potentials": {"cell_angstrom": [10.5, 10.5, 28.0], "elements": "O O Si O O O O O O Si Si O Si Si Si O O O Si O O O Si O O O Si Si O O Si O O O Si O Si O O Si O O O O O Si O Si O Si Si O O Si Si Si O O O O O Si O O O O Si Si O O O O Hf O O Hf Hf O O Hf O O O Hf O O O O O O O O O Hf O O O Hf Hf O O Hf O Hf O O Hf O Hf O Hf O O O Hf O Hf Hf O O O O O Hf Hf O Hf Hf Hf Hf O O O O O O Hf O O O O Hf O O O O Mg Mg Mg Ca O O O Mg Mg O O Ca O Mg", "tags": "0111101110000010111110111110000101101110001000100110001101101110110101012112212111112221121122221122211112222121211112222211211211111122112222221111111111111111", "positions_angstrom": [[4.499, 5.243, 7.909], [1.873, 2.481, 9.621], [3.844, 6.132, 15.798], [3.405, 5.086, 16.974], [5.223, 6.477, 12.563], [5.368, 9.921, 7.739], [2.954, 3.681, 12.376], [10.4, 3.03, 11.929], [8.419, 4.611, 10.814], [0.792, 3.009, 8.56], [7.914, 2.068, 6.285], [8.447, 5.785, 8.419], [2.76, 0.124, 5.545], [0.438, 2.083, 5.775], [8.946, 5.92, 9.956], [2.792, 8.955, 5.132], [1.811, 6.494, 12.079], [1.683, 0.159, 12.103], [7.638, 8.143, 14.573], [8.317, 7.212, 10.718], [0.016, 5.774, 10.168], [0.823, 3.657, 5.39], [4.889, 7.5, 11.384], [6.126, 0.996, 9.737], [8.213, 9.954, 10.721], [8.116, 2.117, 10.944], [4.29, 3.141, 11.615], [3.788, 9.513, 7.933], [1.086, 4.467, 7.841], [6.609, 2.054, 5.28], [2.963, 7.455, 5.962], [4.913, 6.572, 10.034], [4.731, 3.863, 5.655], [4.428, 3.829, 10.075], [4.075, 5.319, 9.456], [4.02, 1.155, 5.127], [1.404, 6.558, 10.472], [6.288, 8.552, 15.38], [3.702, 8.548, 11.637], [8.201, 5.135, 6.962], [9.337, 1.757, 5.532], [6.716, 5.608, 6.393], [0.196, 6.402, 14.186], [8.079, 3.522, 6.989], [2.84, 0.066, 7.164], [6.01, 0.874, 8.155], [2.849, 6.186, 14.479], [5.057, 2.26, 5.813], [9.622, 5.495, 6.192], [9.312, 3.167, 10.807], [7.256, 0.788, 11.007], [3.342, 8.028, 7.44], [1.396, 0.926, 5.085], [5.08, 5.308, 6.38], [1.551, 6.93, 13.611], [6.801, 5.362, 15.44], [7.493, 1.018, 7.476], [5.476, 3.692, 12.524], [9.076, 1.465, 14.922], [1.676, 6.366, 5.979], [2.54, 5.645, 9.75], [7.703, 8.571, 11.402], [9.852, 3.091, 9.276], [4.261, 6.503, 5.582], [3.481, 10.085, 9.415], [0.54, 5.235, 17.147], [0.707, 5.04, 6.329], [2.205, 10.04, 13.486], [0.707, 1.94, 7.357], [3.958, 1.591, 11.294], [5.08, 1.998, 7.426], [6.451, 0.583, 12.332], [9.056, 4.771, 21.376], [5.545, 10.193, 19.175], [7.903, 8.478, 13.0], [3.805, 2.184, 22.482], [7.305, 2.185, 22.484], [0.294, 10.487, 17.018], [5.554, 6.133, 22.857], [3.907, 0.912, 15.427], [3.034, 2.063, 16.815], [7.6, 8.097, 18.014], [10.35, 7.98, 17.875], [0.341, 1.617, 15.665], [0.301, 8.907, 21.1], [9.057, 3.329, 22.906], [3.804, 8.906, 21.097], [5.549, 1.804, 15.16], [5.168, 5.43, 15.092], [3.809, 6.185, 20.898], [7.569, 6.466, 14.508], [3.818, 10.255, 13.725], [7.299, 8.905, 21.099], [9.049, 10.019, 21.383], [7.303, 6.187, 20.898], [9.05, 0.885, 22.856], [5.364, 7.499, 18.755], [0.396, 6.319, 18.784], [5.552, 10.023, 21.386], [7.309, 3.656, 21.09], [2.054, 3.326, 22.9], [0.494, 0.994, 18.848], [5.344, 2.232, 18.739], [7.406, 2.127, 15.698], [2.118, 2.295, 19.108], [0.305, 6.187, 20.897], [5.557, 4.773, 21.375], [5.553, 0.888, 22.863], [0.301, 7.43, 22.486], [9.064, 0.084, 19.13], [3.803, 7.431, 22.486], [4.087, 10.206, 17.0], [9.049, 8.575, 22.911], [5.54, 5.046, 19.307], [7.038, 1.214, 18.789], [7.029, 5.546, 16.972], [7.148, 6.229, 18.813], [0.303, 2.183, 22.48], [2.052, 6.131, 22.853], [3.807, 3.655, 21.088], [2.053, 0.884, 22.853], [0.301, 0.936, 20.897], [3.987, 7.512, 16.598], [9.023, 9.309, 17.278], [7.299, 7.43, 22.487], [6.108, 8.568, 11.116], [1.859, 3.666, 17.524], [2.052, 10.018, 21.381], [5.744, 8.9, 17.342], [3.812, 6.219, 18.786], [7.447, 4.0, 14.85], [9.022, 5.453, 19.243], [1.145, 3.387, 15.372], [2.213, 7.378, 18.829], [3.81, 0.936, 20.899], [2.052, 8.574, 22.909], [3.773, 1.104, 18.731], [7.169, 0.062, 17.068], [7.3, 0.936, 20.9], [0.305, 3.656, 21.086], [5.55, 8.578, 22.915], [2.056, 4.77, 21.375], [9.053, 6.133, 22.855], [5.555, 3.331, 22.901], [1.732, 8.536, 13.869], [2.06, 4.893, 19.243], [4.752, 10.324, 11.962], [2.203, 9.385, 10.678], [4.084, 5.057, 13.27], [7.1, 5.116, 12.55], [1.204, 8.025, 9.953], [2.066, 10.229, 19.166], [0.136, 2.478, 17.537], [3.553, 1.606, 9.38], [1.653, 2.304, 11.686], [8.895, 8.712, 15.4], [7.774, 2.567, 17.534], [1.979, 8.85, 17.252], [1.794, 0.517, 14.757], [0.042, 4.962, 15.323]]}, "structure_after_r2SCAN": {"cell_angstrom": [10.5, 10.5, 28.0], "elements": "O O Si O O O O O O Si Si O Si Si Si O O O Si O O O Si O O O Si Si O O Si O O O Si O Si O O Si O O O O O Si O Si O Si Si O O Si Si Si O O O O O Si O O O O Si Si O O O O Hf O O Hf Hf O O Hf O O O Hf O O O O O O O O O Hf O O O Hf Hf O O Hf O Hf O O Hf O Hf O Hf O O O Hf O Hf Hf O O O O O Hf Hf O Hf Hf Hf Hf O O O O O O Hf O O O O Hf O O O O Mg Mg Mg Ca O O O Mg Mg O O Ca O Mg", "tags": "0111101110000010111110111110000101101110001000100110001101101110110101012112212111112221121122221122211112222121211112222211211211111122112222221111111111111111", "positions_angstrom": [[4.499, 5.243, 7.909], [1.879, 2.484, 9.613], [3.491, 6.266, 15.83], [2.992, 5.246, 17.005], [5.116, 6.595, 12.583], [5.368, 9.921, 7.739], [2.867, 3.778, 12.375], [10.342, 3.075, 11.933], [8.345, 4.604, 10.822], [0.792, 3.009, 8.56], [7.914, 2.068, 6.285], [8.447, 5.785, 8.419], [2.76, 0.124, 5.545], [0.438, 2.083, 5.775], [8.86, 5.926, 9.979], [2.792, 8.955, 5.132], [1.716, 6.584, 12.05], [1.552, 0.251, 12.044], [7.312, 8.236, 14.631], [8.174, 7.179, 10.782], [-0.071, 5.853, 10.197], [0.823, 3.657, 5.39], [4.763, 7.594, 11.385], [6.085, 1.026, 9.738], [8.123, 9.942, 10.786], [8.098, 2.082, 10.941], [4.227, 3.244, 11.649], [3.788, 9.513, 7.933], [1.086, 4.467, 7.841], [6.609, 2.054, 5.28], [2.963, 7.455, 5.962], [4.746, 6.646, 10.047], [4.731, 3.863, 5.655], [4.38, 3.886, 10.093], [3.998, 5.352, 9.441], [4.02, 1.155, 5.127], [1.343, 6.604, 10.431], [5.94, 8.66, 15.394], [3.611, 8.666, 11.704], [8.201, 5.135, 6.962], [9.337, 1.757, 5.532], [6.716, 5.608, 6.393], [-0.08, 6.491, 14.031], [8.079, 3.522, 6.989], [2.84, 0.066, 7.164], [6.01, 0.874, 8.155], [2.559, 6.302, 14.472], [5.057, 2.26, 5.813], [9.622, 5.495, 6.192], [9.258, 3.173, 10.803], [7.18, 0.793, 11.035], [3.342, 8.028, 7.44], [1.396, 0.926, 5.085], [5.08, 5.308, 6.38], [1.315, 7.031, 13.551], [6.456, 5.468, 15.536], [7.493, 1.018, 7.476], [5.389, 3.843, 12.556], [8.7, 1.613, 15.015], [1.676, 6.366, 5.979], [2.446, 5.63, 9.734], [7.55, 8.567, 11.425], [9.849, 3.102, 9.288], [4.261, 6.503, 5.582], [3.478, 10.104, 9.411], [0.111, 5.444, 17.169], [0.707, 5.04, 6.329], [1.933, 10.161, 13.485], [0.707, 1.94, 7.357], [3.915, 1.679, 11.364], [5.08, 1.998, 7.426], [6.36, 0.62, 12.358], [8.588, 4.989, 21.439], [5.093, 10.38, 19.232], [7.618, 8.456, 13.038], [3.337, 2.402, 22.545], [6.837, 2.403, 22.547], [-0.12, 10.676, 17.069], [5.086, 6.351, 22.92], [3.483, 1.094, 15.493], [2.524, 2.191, 16.857], [7.163, 8.281, 18.047], [9.908, 8.175, 17.952], [-0.019, 1.777, 15.688], [-0.167, 9.125, 21.163], [8.59, 3.546, 22.969], [3.336, 9.124, 21.16], [5.112, 2.01, 15.256], [4.835, 5.571, 15.151], [3.341, 6.403, 20.961], [7.306, 6.56, 14.657], [3.527, 10.396, 13.819], [6.831, 9.123, 21.162], [8.581, 10.237, 21.446], [6.835, 6.404, 20.961], [8.582, 1.103, 22.919], [4.912, 7.694, 18.793], [-0.057, 6.497, 18.832], [5.084, 10.241, 21.45], [6.841, 3.874, 21.153], [1.586, 3.544, 22.963], [0.044, 1.202, 18.9], [4.883, 2.406, 18.766], [7.003, 2.226, 15.785], [1.674, 2.492, 19.165], [-0.163, 6.405, 20.96], [5.089, 4.991, 21.438], [5.086, 1.106, 22.926], [-0.166, 7.648, 22.55], [8.607, 0.275, 19.179], [3.335, 7.649, 22.549], [3.671, 10.372, 17.044], [8.581, 8.792, 22.974], [5.078, 5.251, 19.374], [6.577, 1.378, 18.848], [6.595, 5.679, 17.075], [6.698, 6.432, 18.879], [-0.165, 2.401, 22.543], [1.585, 6.349, 22.916], [3.339, 3.873, 21.151], [1.585, 1.102, 22.916], [-0.167, 1.154, 20.96], [3.602, 7.665, 16.606], [8.599, 9.499, 17.332], [6.832, 7.648, 22.55], [5.991, 8.612, 11.026], [1.412, 3.849, 17.569], [1.585, 10.236, 21.444], [5.315, 9.048, 17.342], [3.371, 6.398, 18.838], [7.108, 4.109, 14.959], [8.572, 5.651, 19.311], [0.744, 3.569, 15.413], [1.774, 7.553, 18.865], [3.343, 1.154, 20.962], [1.585, 8.792, 22.972], [3.322, 1.277, 18.791], [6.721, 0.236, 17.088], [6.832, 1.154, 20.963], [-0.163, 3.874, 21.149], [5.082, 8.795, 22.978], [1.589, 4.988, 21.438], [8.585, 6.351, 22.918], [5.088, 3.548, 22.964], [1.457, 8.645, 13.809], [1.594, 5.084, 19.293], [4.61, 10.429, 12.136], [2.145, 9.455, 10.648], [3.916, 5.212, 13.27], [7.028, 5.254, 12.604], [1.217, 8.061, 9.872], [1.606, 10.425, 19.231], [-0.294, 2.664, 17.563], [3.59, 1.627, 9.436], [1.598, 2.368, 11.664], [8.533, 8.877, 15.456], [7.351, 2.715, 17.607], [1.547, 9.036, 17.327], [1.407, 0.652, 14.709], [-0.307, 5.173, 15.322]]}, "run_times": ["melt and quench of 2 cells with the learned potential PET-MAD, 64 runs (160 atoms): 2,763 to 6,867 s each on 4 vCPUs (AMD EPYC).", "r²SCAN relaxation, 128 runs (160 atoms): 96 to 1,149 s each on 16 vCPUs (AMD EPYC, Intel Xeon).", "HSE06 single point, 4 runs (160 atoms): 396 to 776 s each on 16 vCPUs (AMD EPYC, Intel Xeon)."]}